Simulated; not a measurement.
{"series": "Films of LiRhAl2 (space group Fm-3m) with diffuse faces", "what_changes": "the face and the current's direction", "about": "These values are gathered from the members' own records, and the series may have further members that aren't given here. A pair of members is compared in the methods that have both. The methods disagree on it if two put it in opposite orders, each by more than any stated margin, and it's otherwise too close to tell if one is within that margin. Signs are counted likewise. A percentage is null where the mean size is within the margin. Agreement between methods doesn't show that they're right.", "quantities": [{"quantity": "the resistivity at 10 nm and 295 K, in µΩ cm", "methods_and_checks": ["Plane-wave PAW DFT, on perfect crystals, each at its functional's own 0 K lattice. Each film or square line is a flawless single crystal at 295 K, with the bulk's bands, and with walls that are assumed to scatter every electron diffusely. Grain boundaries, liners, surface states and confinement are left out, so the narrowest widths only show that model's limit. It's solved in the relaxation-time approximation, in which each state takes the transport time of the nearest patch of the Fermi surface in the bulk's full Boltzmann solution for scattering by phonons. A mean is over 192 evenly spread orientations, as for long grains in series. This model passed its lab check on elemental metals' films. With diffuse faces the main method differed from 16 measured rises in resistivity of thin single-crystal films, of 6 elemental metals and nearly all from one laboratory, by 39% on average (12 too low), where our limit for passing is 50%, and gave about half of the one magnet's. It differed from 12 less certain values by a factor of 1.5 on average. An earlier study of this model missed a stricter limit on more films. Lines are unchecked. No compound has a firm check. The indices count a conventional cell whose a, b and c are 6.00, 6.00 and 6.00 Å."], "members": [{"member": "(001), with the current along [110]", "r²SCAN": 13.1, "PBEsol": 12.9, "RPBE": 14.0, "r²SCAN with spin–orbit coupling": 13.3}, {"member": "(001), with the current at right angles to [110]", "r²SCAN": 13.1, "PBEsol": 12.9, "RPBE": 14.0, "r²SCAN with spin–orbit coupling": 13.3}, {"member": "(110), with the current along [1-10]", "r²SCAN": 11.7, "PBEsol": 11.4, "RPBE": 12.4, "r²SCAN with spin–orbit coupling": 11.9}, {"member": "(110), with the current at right angles to [1-10]", "r²SCAN": 12.6, "PBEsol": 12.4, "RPBE": 13.4, "r²SCAN with spin–orbit coupling": 12.8}, {"member": "(111), with the current along [10-1]", "r²SCAN": 12.7, "PBEsol": 12.4, "RPBE": 13.5, "r²SCAN with spin–orbit coupling": 12.9}, {"member": "(111), with the current at right angles to [10-1]", "r²SCAN": 12.7, "PBEsol": 12.4, "RPBE": 13.5, "r²SCAN with spin–orbit coupling": 12.9}], "agreement": {"margin": 0.1, "all methods": {"on_each_member's_sign": {"agree": 6, "disagree": 0}, "on_each_pair's_order": {"agree": 11, "disagree": 0, "too_close_to_tell": 4}}, "PBEsol against r²SCAN": {"on_each_member's_sign": {"agree": 6, "disagree": 0}, "on_each_pair's_order": {"agree": 11, "disagree": 0, "too_close_to_tell": 4}, "mean_difference": -0.25, "mean_absolute_difference_as_percent_of_the_mean_size": 2.0, "mean_absolute_difference_in_changes_between_members_as_percent_of_their_mean_size": 10.6}, "RPBE against r²SCAN": {"on_each_member's_sign": {"agree": 6, "disagree": 0}, "on_each_pair's_order": {"agree": 11, "disagree": 0, "too_close_to_tell": 4}, "mean_difference": 0.817, "mean_absolute_difference_as_percent_of_the_mean_size": 6.5, "mean_absolute_difference_in_changes_between_members_as_percent_of_their_mean_size": 15.3}, "r²SCAN with spin–orbit coupling against r²SCAN": {"on_each_member's_sign": {"agree": 6, "disagree": 0}, "on_each_pair's_order": {"agree": 11, "disagree": 0, "too_close_to_tell": 4}, "mean_difference": 0.2, "mean_absolute_difference_as_percent_of_the_mean_size": 1.6, "mean_absolute_difference_in_changes_between_members_as_percent_of_their_mean_size": 0.0}}}]}